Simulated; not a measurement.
{"formula": "La6IrSn2", "space_group": "P-62m", "property": "orbital make-up of the electronic states", "method": {"name": "r²SCAN, with Löwdin's projections of the states", "program": "our DFT code", "known_error": "In our tests on 61 crystals, our DFT code and VASP agreed within 0.05 eV on a centre and 1 point on a share nine times in ten, but another choice of orbitals often changes a share by 10 to 60% of itself, and typically moves a centre by 0.1 eV, or by 0.3 for an early metal's d and 0.7 for a metal's p."}, "notes": ["Our DFT code projects the states on free atoms' orbitals, made orthogonal by Löwdin's method, and our own script averages over energy, so counts and shares are approximate.", "A shell's centre is the mean energy of the middle 80% of its filled states, over all its element's atoms, and its marks are the means around their 10% and 90% points. Its count includes its share of the bonds, so a formally empty shell has one too.", "Energies are from the Fermi level, and states are counted down to −12 eV, or −17 for La 5d, Sn 5s and Sn 5p. A shell may have gaps between its marks, so its centre is a mean and needn't be a level. Weight in a distant band can pull a mark far out, and the centre too.", "Densities of states are of both spins, and are converged to about 5%, except beside narrow peaks and in dips. Those at the Fermi level are averaged over about 0.1 eV, so beside a steep edge they take in its tail.", "The rest of the states lies in shells that aren't named, such as most elements' outer s, or in no orbital, as between the atoms. Most metals' empty p shells aren't projected on, so their neighbours' counts and shares take in part of that weight.", "The d shell of La is wide enough to take in part of the neighbours' states, so its weight in the filled states and at the Fermi level can be too high.", "The f shell of La is empty in the free atom, so its count is mixed in from other states, and its weight in the filled states and at the Fermi level depends much on the projection.", "These states are calculated without spin–orbit coupling, which would split Ir 5d and Sn 5p.", "The remaining notes are on the crystal's structure and ground state.", "r²SCAN can give a metal moments that are too large, or that the real one lacks, and can choose the wrong order."], "caution": "The crystal's structure or ground state is in some doubt; see the notes after the results.", "structure": {"cell": {"a": 8.669, "c": 4.398}, "sites": [["La", "3f", 0.4081, 0, 0], ["La", "3g", 0.7639, 0, 0.5], ["Ir", "1a", 0, 0, 0], ["Sn", "2d", "1/3", "2/3", 0.5]], "relaxed_in": "r²SCAN", "starting_structure": "a calculated one from the Alexandria database"}, "values": {"filled_shells": {"La 5d": {"electrons_per_atom": 2.2, "centre_eV": -1.53, "lower_mark_eV": -4.2, "upper_mark_eV": -0.2}, "La 4f": {"electrons_per_atom": 0.1, "centre_eV": -1.27, "lower_mark_eV": -3.1, "upper_mark_eV": -0.1}, "Ir 5d": {"electrons_per_atom": 8.0, "centre_eV": -2.62, "lower_mark_eV": -3.0, "upper_mark_eV": -1.8}, "Sn 5s": {"electrons_per_atom": 1.4, "centre_eV": -6.95, "lower_mark_eV": -7.3, "upper_mark_eV": -6.2}, "Sn 5p": {"electrons_per_atom": 2.9, "centre_eV": -1.6, "lower_mark_eV": -2.6, "upper_mark_eV": -0.6}}, "states_at_the_fermi_level_per_eV_per_atom": 1.03, "mean_states_per_eV_per_atom_in_ranges_from_the_fermi_level": {"−1.5 to 0 eV": 0.88, "−0.3 to 0 eV": 1.06, "0 to 0.3 eV": 0.96, "0 to 1.5 eV": 1.19}, "shares_at_the_fermi_level_percent": {"La 5d": 70, "La 4f": 7, "Sn 5p": 6, "Ir 5d": 4, "Sn 5s": 1, "the rest": 13}, "states_at_the_fermi_level_per_eV_per_atom_of_its_element": {"La 5d": 1.08, "La 4f": 0.11, "Ir 5d": 0.33, "Sn 5s": 0.029, "Sn 5p": 0.29}}, "ground_state": {"method": "r²SCAN", "program": "our DFT code", "energy_above_hull_meV_per_atom": 55, "magnetic_order": "antiferromagnetic"}, "notes_on_the_results": {"notes": ["Within 1.5 eV of the Fermi level the density of states, per eV and atom and averaged over about 0.1 eV, is highest (1.61) at the upper end of that range. Within 1.5 eV of the Fermi level it is lowest (0.49) at −0.90 eV.", "The remaining notes are on the crystal's structure and ground state.", "In its magnetic order, a distortion shifts atoms by up to 0.04 Å, which is averaged out in the structure that is given."]}, "run_times": {"this_property": ["Our DFT code, r²SCAN single point with density of states, 2 runs (18 atoms, 96 k-points, 600-point k-mesh for the density of states, spin-polarised): 11 to 17 min each on 16 vCPUs (AMD EPYC)."]}}